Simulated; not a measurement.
{"material": "amorphous SiO₂/largely crystalline HfO₂ with an oxide layer of 75% Lu and 25% Sn", "family": "dipole layers between amorphous silica and largely crystalline hafnia", "design": {"dopant": "Sn", "codopant": "Lu", "share": 75}, "added_cations_1e14_per_cm2": {"Lu": 5.44, "Sn": 1.81}, "method": "Learned potentials made this structure. NEP89 quenched the two films, and PET-MAD relaxed them, and then, with every mass set to 25 u, melted the middle of the stack at 5000 K, held it at 3200 K for 4.5 ps, cooled it to 1400 K in 9 ps and then to 100 K, and relaxed it. r²SCAN at 500 eV (PAW, Γ point, dipole correction) then relaxed it for up to 12 steps, towards 0.12 eV/Å. Atoms tagged 0 stayed where the potentials put them, and those tagged 2 moved as one body. The undoped stacks' and crystalline oxides' values were calculated beforehand in the DFT code, with the same PAW files. A threshold shift is the vacuum step of a blank, which is the same stack with a layer of HfO₂, less this stack's.", "check_against_measurements": "This method missed its check: for six elements, differences between mean shifts were 0.32 V off, where 0.25 was allowed and predicting no change gives 0.44. That supports a large change's direction, and not its size. The other quantities are unchecked. No measured shift was compared for Lu. No measured shift was compared for Sn.", "limits": "There is no silicon channel, gate metal or fixed charge, and the layer was put at the interface by hand. The potentials have no explicit long-range electrostatics. PET-MAD's energies favour large dipoles more than r²SCAN's do, so it probably exaggerates differences between layers. The slab's free faces can set its gap. The melt's height is fixed by an assumed volume for each oxide, which the added thickness mostly repeats.", "note": "This is one small glass. Its step scatters from glass to glass by 0.6 to 1.2 V, depending on the layer, so only the mean of many is a prediction. A state's shares are as the DFT code divides it among the atoms, and another division would give other shares.", "zero_of_the_shifts": "The blank only adds HfO₂ to HfO₂, which should shift nothing, yet its vacuum step lies 0.26 ± 0.05 V from that of the stack with no layer, for an unknown cause. So the zero of these shifts is unsure by about that much, and those from the blank were mostly more negative than the measured ones.", "threshold_shift_of_all_cells_V": {"mean": -0.332, "standard_error": 0.072, "cells": 120, "mean_from_the_stack_with_no_layer": -0.061}, "r2SCAN": {"vacuum_step_hafnia_less_silica_eV": -1.935, "slab_gap_eV": 3.385, "highest_filled_state_shares": {"Si": 0.03, "O": 0.94, "Hf": 0.0, "Lu": 0.03, "Sn": 0.0}, "lowest_empty_state_shares": {"Si": 0.05, "O": 0.56, "Hf": 0.05, "Lu": 0.03, "Sn": 0.31}, "threshold_shift_V": 0.319, "largest_force_left_eV_per_angstrom": 0.075, "dopants": {"Lu": {"effective_coordination_number": 5.5, "oxygen_bond_angstrom": 2.229, "share_of_its_oxygens_on_Si": 0.39, "share_of_its_oxygens_on_Hf": 0.68}, "Sn": {"effective_coordination_number": 4.85, "oxygen_bond_angstrom": 2.012, "share_of_its_oxygens_on_Si": 0.56, "share_of_its_oxygens_on_Hf": 0.33}}, "Si_O_Si_bridges": 40, "oxygens_on_one_Si": 16, "O_O_bonds": 0}, "structure_from_the_learned_potentials": {"cell_angstrom": [10.5, 10.5, 28.0], "elements": "Si O Si O O O O O O Si O O O O Si Si O Si O Si O O O O Si O Si Si O O Si O O Si Si Si O O O Si O Si O O O Si Si Si Si O O O O O O O O O O O Si Si O O Si O O Si O O O O Hf O O O O O O O O O O O Hf Hf Hf O Hf O O O O O Hf Hf O O Hf O Hf O O O Hf O O O O Hf Hf O O Hf O O O O Hf Hf O O Hf Hf O O Hf O O Hf O O O Hf Hf O O O Hf O Hf O Hf O Lu Sn O Lu O Lu O O O O O O Lu O Lu Lu Sn O O O O", "tags": "111010101100101011100001100001100000100110101101111001101110001000011100111121222112111212221112212122221211222122212111211211122111122112212222111111111111111111111", "positions_angstrom": [[6.67, 9.173, 10.629], [10.487, 1.724, 10.544], [1.448, 8.385, 10.664], [9.895, 1.526, 6.074], [0.343, 1.993, 13.222], [2.95, 8.216, 5.352], [6.541, 9.047, 14.08], [3.954, 6.67, 8.776], [8.727, 2.989, 12.212], [10.317, 2.743, 11.845], [7.539, 0.433, 5.305], [5.524, 9.154, 5.276], [1.322, 6.955, 11.521], [8.316, 4.594, 7.717], [9.644, 6.635, 15.327], [4.426, 3.384, 8.599], [3.419, 4.157, 12.16], [7.237, 4.367, 8.925], [2.309, 2.468, 10.277], [0.412, 2.685, 6.617], [1.203, 8.597, 7.263], [1.874, 0.763, 8.241], [1.94, 2.366, 6.2], [7.129, 5.743, 9.816], [8.099, 6.46, 10.874], [10.326, 4.081, 6.052], [7.068, 9.426, 5.747], [8.041, 10.284, 8.346], [0.317, 2.795, 8.245], [5.53, 8.484, 9.784], [3.521, 2.784, 11.312], [9.375, 7.399, 7.297], [2.1, 6.208, 6.846], [9.219, 7.242, 5.68], [4.06, 9.236, 6.006], [2.875, 1.327, 7.051], [3.314, 6.071, 14.369], [3.12, 4.274, 8.271], [8.546, 5.795, 5.354], [7.599, 10.338, 13.932], [7.794, 8.062, 10.895], [1.636, 7.568, 6.073], [7.918, 6.077, 12.423], [5.764, 4.244, 8.246], [7.496, 3.111, 9.871], [6.698, 7.728, 15.107], [8.265, 1.59, 6.182], [4.137, 8.237, 9.006], [0.607, 5.678, 10.756], [4.738, 2.937, 10.175], [7.516, 10.357, 9.848], [0.289, 7.352, 5.147], [3.415, 0.221, 6.007], [9.579, 6.054, 10.41], [2.875, 8.648, 9.91], [9.588, 9.929, 8.011], [0.504, 4.225, 11.539], [6.667, 1.154, 13.535], [0.627, 0.238, 15.433], [7.849, 1.303, 7.761], [10.303, 8.498, 8.06], [2.657, 5.803, 8.32], [1.422, 5.684, 9.358], [7.112, 9.356, 7.379], [8.732, 4.411, 6.173], [4.313, 8.902, 7.557], [8.168, 8.371, 5.145], [1.116, 1.868, 9.327], [9.527, 5.215, 14.577], [0.226, 8.269, 9.588], [4.19, 2.051, 7.697], [7.878, 3.098, 5.681], [7.992, 10.064, 17.472], [4.389, 6.041, 19.117], [7.98, 3.309, 19.015], [8.308, 7.511, 15.192], [0.94, 4.315, 22.854], [2.609, 0.841, 17.311], [4.441, 4.315, 22.854], [0.941, 9.564, 22.854], [9.693, 1.906, 20.844], [4.469, 0.796, 19.18], [6.194, 3.884, 12.751], [7.941, 9.563, 22.853], [9.706, 7.511, 18.72], [6.137, 2.117, 18.807], [6.121, 7.306, 18.638], [4.442, 9.563, 22.854], [0.932, 10.135, 17.37], [6.192, 9.881, 21.034], [6.19, 1.908, 20.845], [9.692, 9.88, 21.033], [2.842, 9.102, 13.933], [1.014, 8.553, 18.863], [2.399, 7.61, 15.106], [2.691, 8.413, 22.425], [4.438, 7.123, 22.792], [4.459, 3.288, 18.813], [9.692, 3.164, 22.427], [9.816, 3.562, 17.068], [4.442, 5.748, 21.324], [7.944, 4.314, 22.855], [7.944, 7.122, 22.794], [4.443, 1.874, 22.801], [2.74, 7.445, 18.662], [2.691, 4.632, 21.036], [6.255, 0.826, 17.226], [7.938, 0.73, 19.192], [9.692, 4.628, 21.032], [6.192, 3.163, 22.428], [9.692, 8.412, 22.425], [2.504, 3.572, 17.138], [0.942, 7.122, 22.798], [4.443, 0.501, 21.328], [2.686, 7.159, 20.84], [2.492, 6.194, 17.045], [0.942, 1.873, 22.8], [9.605, 0.969, 17.305], [7.948, 4.644, 17.531], [0.987, 4.739, 17.605], [2.693, 1.911, 20.846], [4.687, 0.632, 15.227], [9.739, 2.224, 18.847], [2.692, 3.165, 22.429], [2.572, 8.767, 16.817], [4.495, 8.514, 18.619], [2.718, 2.197, 18.741], [6.193, 4.631, 21.036], [6.192, 7.156, 20.842], [6.094, 2.066, 15.413], [9.762, 6.185, 16.966], [0.865, 0.791, 19.172], [0.935, 3.36, 19.095], [7.943, 0.498, 21.327], [0.941, 5.75, 21.324], [6.296, 8.461, 16.574], [7.806, 8.504, 18.819], [7.942, 1.872, 22.796], [0.943, 0.501, 21.328], [8.116, 5.966, 19.106], [7.944, 5.748, 21.325], [9.695, 7.156, 20.842], [6.192, 8.413, 22.424], [2.693, 9.884, 21.037], [4.509, 10.316, 13.298], [4.649, 4.879, 13.606], [5.993, 10.11, 11.729], [0.545, 10.282, 13.359], [7.903, 3.157, 15.011], [9.738, 1.923, 15.355], [6.016, 6.386, 14.515], [4.068, 1.572, 12.213], [8.015, 0.352, 15.451], [6.383, 3.334, 17.124], [1.276, 9.654, 11.589], [0.872, 6.039, 19.153], [4.424, 4.668, 17.169], [9.678, 8.931, 17.223], [6.591, 2.079, 11.4], [4.358, 10.153, 17.171], [8.03, 4.44, 13.45], [6.335, 5.878, 17.238], [4.798, 3.63, 15.169], [0.443, 7.474, 14.882], [8.945, 10.134, 13.133]]}, "structure_after_r2SCAN": {"cell_angstrom": [10.5, 10.5, 28.0], "elements": "Si O Si O O O O O O Si O O O O Si Si O Si O Si O O O O Si O Si Si O O Si O O Si Si Si O O O Si O Si O O O Si Si Si Si O O O O O O O O O O O Si Si O O Si O O Si O O O O Hf O O O O O O O O O O O Hf Hf Hf O Hf O O O O O Hf Hf O O Hf O Hf O O O Hf O O O O Hf Hf O O Hf O O O O Hf Hf O O Hf Hf O O Hf O O Hf O O O Hf Hf O O O Hf O Hf O Hf O Lu Sn O Lu O Lu O O O O O O Lu O Lu Lu Sn O O O O", "tags": "111010101100101011100001100001100000100110101101111001101110001000011100111121222112111212221112212122221211222122212111211211122111122112212222111111111111111111111", "positions_angstrom": [[6.66, 9.186, 10.635], [10.481, 1.705, 10.531], [1.443, 8.38, 10.653], [9.895, 1.526, 6.074], [0.316, 1.954, 13.199], [2.95, 8.216, 5.352], [6.484, 9.082, 14.059], [3.954, 6.67, 8.776], [8.721, 2.973, 12.198], [10.312, 2.723, 11.827], [7.539, 0.433, 5.305], [5.524, 9.154, 5.276], [1.339, 6.951, 11.513], [8.316, 4.594, 7.717], [9.554, 6.642, 15.28], [4.426, 3.384, 8.599], [3.403, 4.178, 12.1], [7.237, 4.382, 8.922], [2.296, 2.467, 10.254], [0.412, 2.685, 6.617], [1.203, 8.597, 7.263], [1.874, 0.763, 8.241], [1.94, 2.366, 6.2], [7.136, 5.767, 9.796], [8.065, 6.469, 10.904], [10.326, 4.081, 6.052], [7.068, 9.426, 5.747], [8.041, 10.284, 8.346], [0.317, 2.795, 8.245], [5.506, 8.481, 9.783], [3.498, 2.786, 11.292], [9.375, 7.399, 7.297], [2.1, 6.208, 6.846], [9.219, 7.242, 5.68], [4.06, 9.236, 6.006], [2.875, 1.327, 7.051], [3.093, 5.989, 14.279], [3.12, 4.274, 8.271], [8.546, 5.795, 5.354], [7.56, 10.348, 13.897], [7.774, 8.067, 10.932], [1.636, 7.568, 6.073], [7.783, 6.068, 12.437], [5.764, 4.244, 8.246], [7.484, 3.139, 9.886], [6.565, 7.762, 15.084], [8.265, 1.59, 6.182], [4.142, 8.239, 9.004], [0.609, 5.668, 10.767], [4.73, 2.919, 10.169], [7.513, 10.349, 9.846], [0.289, 7.352, 5.147], [3.415, 0.221, 6.007], [9.569, 6.052, 10.518], [2.864, 8.65, 9.892], [9.588, 9.929, 8.011], [0.511, 4.203, 11.537], [6.657, 1.184, 13.52], [0.574, 0.237, 15.406], [7.849, 1.303, 7.761], [10.303, 8.498, 8.06], [2.657, 5.803, 8.32], [1.408, 5.68, 9.354], [7.112, 9.356, 7.379], [8.732, 4.411, 6.173], [4.313, 8.902, 7.557], [8.168, 8.371, 5.145], [1.107, 1.856, 9.317], [9.506, 5.229, 14.507], [0.212, 8.251, 9.587], [4.19, 2.051, 7.697], [7.878, 3.098, 5.681], [7.939, 10.082, 17.426], [4.323, 6.041, 19.067], [7.921, 3.313, 18.962], [8.157, 7.427, 15.18], [0.881, 4.318, 22.805], [2.553, 0.839, 17.271], [4.382, 4.318, 22.805], [0.882, 9.567, 22.806], [9.634, 1.909, 20.796], [4.422, 0.79, 19.127], [6.137, 3.868, 12.813], [7.882, 9.566, 22.805], [9.638, 7.514, 18.67], [6.081, 2.119, 18.755], [6.06, 7.316, 18.594], [4.383, 9.566, 22.805], [0.882, 10.13, 17.33], [6.133, 9.884, 20.986], [6.131, 1.911, 20.796], [9.633, 9.883, 20.985], [2.783, 9.057, 13.926], [0.95, 8.55, 18.83], [2.295, 7.56, 15.073], [2.632, 8.416, 22.376], [4.379, 7.126, 22.743], [4.4, 3.283, 18.785], [9.633, 3.167, 22.378], [9.765, 3.572, 17.033], [4.383, 5.752, 21.275], [7.884, 4.317, 22.806], [7.885, 7.125, 22.746], [4.384, 1.877, 22.752], [2.675, 7.451, 18.612], [2.632, 4.636, 20.987], [6.212, 0.849, 17.156], [7.881, 0.734, 19.147], [9.633, 4.631, 20.983], [6.133, 3.166, 22.379], [9.633, 8.416, 22.377], [2.446, 3.572, 17.112], [0.882, 7.125, 22.75], [4.384, 0.504, 21.28], [2.627, 7.162, 20.792], [2.43, 6.198, 16.982], [0.883, 1.876, 22.751], [9.556, 0.974, 17.268], [7.881, 4.641, 17.476], [0.929, 4.734, 17.566], [2.634, 1.914, 20.797], [4.629, 0.655, 15.17], [9.685, 2.233, 18.803], [2.632, 3.168, 22.38], [2.51, 8.753, 16.782], [4.428, 8.514, 18.587], [2.658, 2.194, 18.698], [6.134, 4.634, 20.987], [6.133, 7.16, 20.794], [6.014, 2.108, 15.351], [9.7, 6.192, 16.91], [0.808, 0.794, 19.131], [0.88, 3.367, 19.063], [7.884, 0.501, 21.278], [0.882, 5.753, 21.276], [6.19, 8.503, 16.543], [7.737, 8.51, 18.765], [7.883, 1.875, 22.748], [0.884, 0.504, 21.279], [8.059, 5.966, 19.057], [7.885, 5.751, 21.276], [9.636, 7.159, 20.794], [6.132, 8.417, 22.376], [2.634, 9.888, 20.988], [4.432, 10.3, 13.264], [4.557, 4.903, 13.589], [5.96, 10.128, 11.709], [0.488, 10.216, 13.346], [7.856, 3.194, 15.024], [9.705, 1.933, 15.312], [5.719, 6.525, 14.497], [4.016, 1.581, 12.209], [8.012, 0.34, 15.407], [6.304, 3.358, 17.085], [1.278, 9.65, 11.566], [0.819, 6.037, 19.105], [4.359, 4.676, 17.155], [9.616, 8.933, 17.186], [6.554, 2.075, 11.382], [4.309, 10.149, 17.119], [8.01, 4.409, 13.411], [6.286, 5.902, 17.184], [4.705, 3.652, 15.144], [0.322, 7.543, 14.845], [8.886, 10.108, 13.071]]}, "run_times": ["melt and quench of 2 cells with the learned potential PET-MAD, 64 runs (165 atoms): 3,863 to 7,156 s each on 4 vCPUs (AMD EPYC).", "r²SCAN relaxation, 128 runs (165 atoms): 141 to 1,082 s each on 16 vCPUs (AMD EPYC, Intel Xeon).", "HSE06 single point, 4 runs (165 atoms): 471 to 678 s each on 16 vCPUs (AMD EPYC)."]}